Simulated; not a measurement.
{"formula": "LaAlGe", "space_group": "I4_1md", "property": "Seebeck coefficient against doping and temperature", "of": {"carriers": "electrons"}, "method": {"name": "Boltzmann equation at a constant relaxation time, on HSE06's bands with spin–orbit coupling, as our own script fitted them to its levels and r²SCAN's", "program": "The DFT code and BoltzTraP2 26.3.1", "known_error": "In our tests on five undoped semimetals at 300 K, it had the wrong sign in two, and missed the measured coefficients by 8 to 79 μV/K, while it gave another, Fe₂VAl, a false gap of about 1 eV. In later tests with the DFT code on ScAs and WSi₂, whose bands overlap by over 1 eV, it had the right signs, and missed their small coefficients by up to 7 μV/K. Our only test on a doped crystal whose bands overlap by over 0.1 eV in r²SCAN was Cu₃SbSe₄, which is really a semiconductor, and there it missed measured coefficients by up to 370 μV/K."}, "notes": ["BoltzTraP2 interpolated the bands from 673 k-points that symmetry leaves distinct, and misses further points near the edges by about 5 meV.", "Each mass is that of one parabolic band with as many electrons and the same conductivity or Seebeck coefficient. Those are of the electrons alone, and count the undoped crystal's own among them.", "The values without an axis are for grains of all orientations side by side.", "While one sign of carrier conducts, the coefficient depends on how the relaxation time changes with energy, and not on its length. The second set of values has scattering in proportion to the density of states, which in doped crystals missed measurements by more, nearly always falling short, and sometimes had the wrong sign. Among undoped semimetals it had the measured sign in CoSi, NbP, NbAs, TaAs and ScAs, but on r²SCAN's bands not in Fe₂VAl.", "Doping only moves the Fermi level in the static crystal's bands, which is crude at 10²¹ per cm³. Phonon drag and polarons are left out, and whether the crystal can be so doped or so heated isn't calculated."], "caution": "Some of these results are doubtful; see the notes after them.", "structure": {"cell": {"a": 4.377, "c": 14.759}, "sites": [["La", "4a", 0, 0, 0], ["Al", "4a", 0, 0, 0.4167], ["Ge", "4a", 0, 0, 0.5837]], "relaxed_in": "r²SCAN", "starting_structure": "a measured one from the Crystallography Open Database"}, "values": {"net_doping_per_cm3": [1e+18, 1e+19, 1e+20, 1e+21], "seebeck_coefficient_microvolt_per_K": {"300 K": [-9, -12, -35, -45], "600 K": [4, 1, -24, -76], "900 K": [6, 5, -11, -85]}, "seebeck_coefficient_with_scattering_by_density_of_states_microvolt_per_K": {"300 K": [24, 24, 27, -18], "600 K": [22, 22, 24, -7], "900 K": [19, 19, 19, 0]}, "seebeck_coefficient_by_axis_microvolt_per_K": {"a": {"300 K": [-16, -19, -41, -41], "600 K": [-2, -5, -29, -73], "900 K": [3, 1, -14, -83]}, "c": {"300 K": [10, 8, -13, -60], "600 K": [22, 19, -7, -87], "900 K": [16, 15, -2, -91]}}, "conductivity_over_relaxation_time_1e18_per_ohm_m_s": {"300 K": [35, 35, 39, 100], "600 K": [48, 48, 49, 98], "900 K": [66, 66, 66, 99]}, "conductivity_over_relaxation_time_by_axis_1e18_per_ohm_m_s": {"a": {"300 K": [40, 40, 45, 120], "600 K": [55, 55, 57, 110], "900 K": [75, 75, 76, 110]}, "c": {"300 K": [25, 25, 25, 68], "600 K": [35, 35, 34, 68], "900 K": [49, 49, 48, 70]}}, "undoped_seebeck_coefficient_microvolt_per_K": {"300 K": -9, "600 K": 4, "900 K": 6}, "undoped_seebeck_coefficient_with_scattering_by_density_of_states_microvolt_per_K": {"300 K": 24, "600 K": 22, "900 K": 19}, "undoped_seebeck_coefficient_by_axis_microvolt_per_K": {"a": {"300 K": -15, "600 K": -2, "900 K": 3}, "c": {"300 K": 10, "600 K": 22, "900 K": 17}}, "undoped_conductivity_over_relaxation_time_1e18_per_ohm_m_s": {"300 K": 35, "600 K": 48, "900 K": 66}, "undoped_conductivity_over_relaxation_time_by_axis_1e18_per_ohm_m_s": {"a": {"300 K": 40, "600 K": 55, "900 K": 75}, "c": {"300 K": 25, "600 K": 35, "900 K": 49}}, "undoped_carriers_of_each_sign_per_cm3": {"300 K": 7.1e+19, "600 K": 1.4e+20, "900 K": 2.6e+20}, "fermi_level_above_the_conduction_band_bottom_eV": {"300 K": [0.09, 0.09, 0.12, 0.26], "600 K": [0.08, 0.08, 0.11, 0.25], "900 K": [0.07, 0.07, 0.09, 0.23]}, "conductivity_mass_in_electron_masses": {"300 K": [0.12, 0.12, 0.15, 0.29], "600 K": [0.19, 0.19, 0.2, 0.3], "900 K": [0.26, 0.26, 0.26, 0.33]}, "seebeck_mass_in_electron_masses": {"300 K": [0.79, 0.81, 0.95, 1.6], "600 K": [1.1, 1.1, 1.2, 1.6], "900 K": [1.4, 1.4, 1.4, 1.6]}, "highest_power_factor_over_relaxation_time_1e10_W_per_m_K2_s": {"300 K": 21, "600 K": 56, "900 K": 71}, "doping_at_that_power_factor_per_cm3": {"300 K": 8e+20, "600 K": 1e+21, "900 K": 1e+21}, "seebeck_coefficient_at_that_power_factor_microvolt_per_K": {"300 K": -50, "600 K": -76, "900 K": -85}, "overlap_of_these_bands_eV": 0.26}, "ground_state": {"method": "r²SCAN", "program": "dft", "energy_above_hull_meV_per_atom": 0, "magnetic_order": "none"}, "notes_on_the_results": {"notes": ["The bands are r²SCAN's, corrected by a fit to HSE06's own levels at 58 k-points. Near the edges the fit misses a point that is left out of it by about 11 meV, on average.", "The bands have an overlap of 0.26 eV, against an overlap of 0.24 eV in r²SCAN with spin–orbit coupling. A narrow gap or an overlap can change much with the method, and these results with it. HSE06 places f bands only roughly, so these results would be unreliable if the narrow f bands of La lay near a band edge, which this calculation doesn't tell.", "Within 0.3 eV of their bottom, the conduction bands have minima at a point near k = (0.39, 0, 0.63) (8 valleys, with one spin), at a point near k = (0.39, 0, 0.63) (8 valleys, with one spin, 0.02 eV higher), at a point near k = (0.29, 0, 0) (4 valleys, 0.14 eV higher), at a point near k = (0.5, 0.06, 0.49) (8 valleys, with one spin, 0.17 eV higher) and further off at other points. Here k is in the reciprocal axes of the conventional cell. Valleys with a barrier of under 15 meV between them count as one. Where the coupling parts the spins, a valley that is named for a point may lie beside it.", "If the real crystal has a gap, even HSE06 may leave it too narrow or closed, since the structure was relaxed without one, which can move the bonds that set it.", "The undoped crystal's own electrons and holes change the coefficient by 10 μV/K or more up to 10²⁰ per cm³ at 300 K, up to 10²¹ at 600 K and up to 10²¹ at 900 K, and the second set's often at heavier doping and lower temperature too. Those values, of which some even have their sign reversed, hang on the overlap, and on giving electrons and holes the same relaxation time.", "The undoped values hang on the overlap, and the coefficient above all on the assumption that electrons and holes have the same relaxation time. At 300 K the two sets disagree even in its sign, so the bands alone don't settle it.", "The highest power factor is sought among the dopings of 10¹⁷ to 10²¹ per cm³ that give the coefficient the carriers' own sign, and leave the Fermi level within 0.5 eV of the overlap. At 600 and 900 K it is still rising at one of those limits. At 300, 600 and 900 K its coefficient is under 100 μV/K in size, so the carriers' own conduction of heat would leave a poor thermoelectric."]}, "run_times": {"this_property": ["r²SCAN+SOC single point with band energies, 10 runs (6 atoms, 400 k-points): from 14 s (bands at 12 k-points) to 40 s (bands at 147 k-points) on 16 vCPUs (AMD EPYC), summing to 3.9 min.", "Gaussian-process model of a hybrid's correction to the bands, 4 runs: 4 to 5 s each on 4 vCPUs, summing to 18 s.", "HSE06+SOC single point with band energies, 3 runs (6 atoms, 75 k-points, light settings): from 7.6 min (bands at 14 k-points) to 10 min (bands at 18 k-points) on 16 vCPUs (AMD EPYC), summing to 26 min.", "BoltzTraP2, band interpolation and Boltzmann transport (6 atoms, 12 bands, 673 irreducible k-points): 24 s on 4 vCPUs (Intel Xeon).", "BoltzTraP2, band interpolation and search for valleys (6 atoms, 12 bands, 673 irreducible k-points): 21 s on 4 vCPUs (Intel Xeon).", "Together these used 8.0 vCPU-hours."]}}